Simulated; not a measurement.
{"formula": "Ca6Rh2Sn", "space_group": "Immm", "property": "Mössbauer parameters", "of": {"nucleus": "119Sn"}, "method": {"name": "r²SCAN", "program": "dft", "known_error": "In our tests its isomer shifts missed 27 measured ones by 0.12 mm/s on average, and its splittings were typically a quarter off, and too large for tin(II)."}, "notes": ["The parameters are for atoms at rest. Velocities are for the γ ray of 23.87 keV. The splitting has the sign of eQVzz, for the excited level's tabulated quadrupole moment Q of −132 mb (Stone, IAEA, INDC(NDS)-0833, 2021). A site's number counts its element's sites in the structure's order.", "The hyperfine field rests on the calculated magnetic order, leaves out its orbital and dipolar parts, and isn't given as a value. At Sb in Pd₂MnSb it was 15% too large (Phys. Rev. C 13, OSTI 7362589).", "The isomer shift is against CaSnO₃ or SnO₂, from the density at the nucleus by a straight line that is fitted to the measured shifts of 27 sites. How well it ranks similar crystals hasn't been tested.", "Spin–orbit coupling is left out, which can move the gradients at and beside Sn. In our tests it moved some heavy elements' by next to nothing, and Bi's in Bi₂Se₃ by over half.", "The gradients are those of the magnetic state, whose order, uneven filling of the orbitals or slight distortion can give a site a gradient or an asymmetry that the structure's symmetry forbids.", "The remaining notes are on the crystal's structure and ground state.", "r²SCAN can give a metal moments that are too large, or that the real one lacks, and can choose the wrong order."], "values": {"sites": {"Sn1": {"isomer_shift_mm_per_s": 1.93, "quadrupole_splitting_mm_per_s": -0.9, "Vzz_1e21_V_per_m2": 10.8, "asymmetry": 0.09, "Vzz_axis": "along a (towards a neighbouring Rh)", "contact_hyperfine_field_T": null}, "Sn2": {"isomer_shift_mm_per_s": 1.85, "quadrupole_splitting_mm_per_s": 0.52, "Vzz_1e21_V_per_m2": -6.23, "asymmetry": 0.21, "Vzz_axis": "along c", "contact_hyperfine_field_T": null}}, "mean_isomer_shift_mm_per_s": 1.89}, "structure": {"cell": {"a": 9.616, "b": 9.734, "c": 10.724}, "sites": [["Ca", "8l", 0, 0.1866, 0.1694], ["Ca", "8m", 0.2959, 0, 0.2397], ["Ca", "8n", 0.3183, 0.2885, 0], ["Rh", "4e", 0.1479, 0, 0], ["Rh", "4i", 0, 0, 0.3797], ["Sn", "2b", 0, 0.5, 0.5], ["Sn", "2d", 0.5, 0, 0.5]], "relaxed_in": "r²SCAN", "starting_structure": "a calculated one from the Alexandria database"}, "ground_state": {"method": "r²SCAN", "program": "dft", "energy_above_hull_meV_per_atom": 31, "magnetic_order": "ferromagnetic"}, "notes_on_the_results": {"notes": ["At Sn1 the calculation gives a contact hyperfine field of +2.7 T, counted as positive along the crystal's net spin moment.", "At Sn2 the calculation gives a contact hyperfine field of −3.9 T, counted as positive along the crystal's net spin moment.", "By Löwdin's projections, Sn1's valence shell holds 1.47 s and 3.51 p electrons, of which the p orbital along the axis of Vzz holds 1.06 electrons, and the two across it 1.22 each on average; Sn2's valence shell holds 1.49 s and 3.65 p electrons, of which the p orbital along the axis of Vzz holds 1.27 electrons, and the two across it 1.19 each on average. These counts move charge from anions to cations, so they compare only between sites with like neighbours, and to about 0.03 electron. In our tests an imbalance of under 0.2 electron followed the gradient poorly. In a few test crystals an s electron was worth about +3.6 mm/s of shift, and a p electron −0.4."]}, "run_times": {"this_property": ["r²SCAN single point with electric field gradients, 2 runs (18 atoms, spin-polarised): 1.8 min (192 k-points) and 2.3 min (384 k-points) on 16 vCPUs (Intel Xeon).", "r²SCAN single point (18 atoms, 192 k-points, spin-polarised): 1.8 min on 16 vCPUs (AMD EPYC).", "Together these used 96 vCPU-minutes."]}}